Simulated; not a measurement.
{"formula": "RbAgPuBr6", "space_group": "P-31c", "property": "relaxed structure and formation energy", "method": {"name": "r²SCAN+U (U = 1 eV on Pu)", "program": "dft", "known_error": "On 18 oxides and halides of Np and Pu in our tests, each left out of the fit of its elements' energies, it missed measured formation enthalpies by 0.04 eV per atom on average, but, partly against estimated enthalpies, it put some halides 0.05 to 0.27 too low."}, "notes": ["A learned potential took the relaxation's first steps, and DFT finished it. No distortion of lower symmetry was looked for, except any that an order of spins or orbitals brings, so the crystal may be unstable against one.", "The values with spin–orbit coupling rest on a further run, with no atom moved and the spins started along c. All the others leave it out.", "The hull is built from a list of measured and predicted phases of these elements, in the same method. Most of those were relaxed by a learned potential and then loosely by DFT, which in a few left the potential's cell as it was.", "The energies of the metals with a U, and of O₂, F₂ and Cl₂, each have a shift that is fitted to measured formation enthalpies.", "The density takes Pu's mass number as 244.", "The formation energy is relative to bcc Rb, fcc Ag, Pu's fitted energy and solid Br₂.", "Our list of phases has no other structure of this formula, so none was compared.", "The moments on plutonium are the spins alone, without the orbital moment, which opposes the spin and is usually as large or larger. The real moments on plutonium, and their order, may be quite different, or they may vanish. With five 5f electrons plutonium's real moment is about 1 μB at most, and with six it is zero, so a larger spin here doesn't mean a larger real moment.", "Plutonium has no stable isotope, so this crystal is radioactive.", "Its two gaps alone don't show whether spin–orbit coupling has inverted the bands.", "The formation energy isn't corrected for spin–orbit coupling.", "In our tests on NpO₂ and PuO₂, the gap in r²SCAN+U was 0.9 to 1.4 eV too narrow (against the measured gaps in McCleskey et al., J. Appl. Phys. 113, 013515, 2013).", "r²SCAN+U can choose the wrong magnetic order, or give one to a crystal that really has none."], "caution": "Some of these results are doubtful; see the notes after them.", "values": {"formation_energy_eV_per_atom": -1.444, "energy_above_hull_meV_per_atom": 25, "band_gap_eV": 0.5, "gap_is_direct": false, "least_direct_gap_eV": 0.55, "density_g_per_cm3": 4.35, "volume_Å3_per_atom": 38.93, "magnetic_order": "ferromagnetic", "kind_of_order_is_decided_in_this_method": false, "net_moment_μB_per_formula_unit": 4.0, "band_gap_with_spin_orbit_eV": 0.73, "dimensions_of_bonding": 3, "is_polar": false, "nearest_neighbours_Å": {"Pu–Br": 2.78, "Ag–Br": 2.88, "Rb–Br": 3.44}, "neighbours": {"Rb": "6 Br at 3.44 Å [RbBr₆ octahedron, angles 82 to 98°]", "Ag": "6 Br at 2.88 Å [AgBr₆ octahedron, angles 83 to 94°]", "Pu": "6 Br at 2.78 Å [PuBr₆ octahedron, angles 87 to 94°]", "Br": "1 Pu at 2.78 Å, 1 Ag at 2.88 Å and 1 Rb at 3.44 Å"}, "lowest_mixture_of_other_formulas": [{"formula": "Rb2PuBr6", "space_group": "P4/mnc", "share_of_atoms": 0.5, "formation_energy_eV_per_atom": -1.839, "structure_is_by_analogy": true}, {"formula": "Ag3Br4", "space_group": "C2/m", "share_of_atoms": 0.259, "formation_energy_eV_per_atom": -0.418, "structure_is_by_analogy": true}, {"formula": "PuBr3", "space_group": "C2/m", "share_of_atoms": 0.222, "formation_energy_eV_per_atom": -1.983, "structure_is_from": "the Materials Project"}, {"formula": "Br2", "share_of_atoms": 0.018}], "energy_above_that_mixture_meV_per_atom": 25}, "structure": {"cell": {"a": 7.233, "c": 15.463}, "sites": [["Rb", "2b", 0, 0, 0], ["Ag", "2c", "1/3", "2/3", 0.25], ["Pu", "2d", "2/3", "1/3", 0.25], ["Br", "12i", 0.0106, 0.3649, 0.6458]], "relaxed_in": "r²SCAN+U (U = 1 eV on Pu)", "before_relaxation": {"source": "a calculated one from the Alexandria database", "space_group": "P-31c", "cell": {"a": 7.294, "c": 15.597}, "sites": [["Rb", "2b", 0, 0, 0], ["Ag", "2c", "1/3", "2/3", 0.25], ["Pu", "2d", "2/3", "1/3", 0.25], ["Br", "12i", 0.013, 0.3694, 0.6456]]}}, "notes_on_the_results": {"notes": ["Through its 6 Br, Ag shares edges with 3 Pu. Through its 6 Br, Pu shares edges with 3 Ag. That count leaves out Rb.", "The magnetic order is undecided, since the lowest states are too close to rank with confidence. The spins lie 7.2 Å or more apart and hardly couple, so they would be paramagnetic at all but the lowest temperatures.", "An order of the f orbitals strains the crystal by up to 1.1% and shifts atoms by up to 0.05 Å, which is averaged out in the structure that is given.", "Occupations of the f shells' natural orbitals, out of 1 for each spin, with U = 1 eV on Pu: Pu, majority 0.99 × 4, 0.24, 0.22, 0.12 and minority 0.11, 0.10, 0.09, 0.03 × 3, 0.00. These 5f orbitals are found without spin–orbit coupling, which would mix them, so the real states are combinations of them.", "The electrons with a U may settle in several states, and this is the lowest that a search found in this cell. The orbitals with a U have less symmetry than the starting structure, and the atoms were free to follow. An order of f orbitals can distort a crystal far more here than it really does.", "The band gap is indirect, from Γ to M. Both edges of the gap belong to the majority spin. The least direct gap within one spin lies at Γ."]}, "run_times": {"relaxation_and_ground_state": ["The learned potential PET-OMat, first guess at the structure, which DFT may not use (18 atoms): 11 s on 4 vCPUs (AMD EPYC).", "r²SCAN+U single point, 6 runs (18 atoms, spin-polarised): from 38 s (8 k-points, light settings) to 4.8 min (32 k-points) on 4 vCPUs (Intel Xeon), summing to 17 min.", "r²SCAN+U single point, 14 runs (spin-polarised): from 28 s (18 atoms, 32 k-points, light settings) to 1.8 min (18 atoms, 64 k-points) on 16 vCPUs (Intel Xeon), summing to 12 min.", "r²SCAN+U search for the lowest filling of the orbitals, 3 runs (18 atoms, 4 k-points, spin-polarised, light settings): 33 s to 13 min each on 4 vCPUs (Intel Xeon), summing to 24 min.", "r²SCAN+U relaxation, 5 runs (18 atoms, spin-polarised): from 3.4 min (60 k-points, 2 steps) to 11 min (30 k-points, 12 steps) on 16 vCPUs (Intel Xeon), summing to 32 min.", "r²SCAN+U single point with band energies, 3 runs (18 atoms, spin-polarised): from 35 s (16 k-points, bands at 12 k-points) to 89 s (60 k-points, bands at 15 k-points) on 16 vCPUs, summing to 3.2 min.", "r²SCAN+U+SOC single point with band energies, 2 runs (18 atoms, 16 k-points): 17 min (bands at 12 k-points) and 57 min (with a search for the band edges over many further k-points) on 16 vCPUs (Intel Xeon).", "Together these used 35 vCPU-hours."]}}